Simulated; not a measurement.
{"formula": "PdIn4", "space_group": "P4/mmm", "property": "orbital make-up of the electronic states", "method": {"name": "r²SCAN, with Löwdin's projections of the states", "program": "our DFT code", "known_error": "In our tests on 61 crystals, our DFT code and VASP agreed within 0.05 eV on a centre and 1 point on a share nine times in ten, but another choice of orbitals often changes a share by 10 to 60% of itself, and typically moves a centre by 0.1 eV, or by 0.3 for an early metal's d and 0.7 for a metal's p."}, "notes": ["Our DFT code projects the states on free atoms' orbitals, made orthogonal by Löwdin's method, and our own script averages over energy, so counts and shares are approximate.", "A shell's centre is the mean energy of the middle 80% of its filled states, over all its element's atoms, and its marks are the means around their 10% and 90% points. Its count includes its share of the bonds, so a formally empty shell has one too.", "Energies are from the Fermi level, and states are counted down to −12 eV, or −17 for In 5s and In 5p. A shell may have gaps between its marks, so its centre is a mean and needn't be a level. Weight in a distant band can pull a mark far out, and the centre too.", "Densities of states are of both spins, and are converged to about 5%, except beside narrow peaks and in dips. Those at the Fermi level are averaged over about 0.1 eV, so beside a steep edge they take in its tail.", "The rest of the states lies in shells that aren't named, such as most elements' outer s, or in no orbital, as between the atoms. Most metals' empty p shells aren't projected on, so their neighbours' counts and shares take in part of that weight.", "These states are calculated without spin–orbit coupling, which would split In 5p."], "values": {"filled_shells": {"Pd 4d": {"electrons_per_atom": 9.3, "centre_eV": -3.57, "lower_mark_eV": -4.9, "upper_mark_eV": -2.3}, "In 5s": {"electrons_per_atom": 1.2, "centre_eV": -5.36, "lower_mark_eV": -8.2, "upper_mark_eV": -1.4}, "In 5p": {"electrons_per_atom": 1.9, "centre_eV": -3.03, "lower_mark_eV": -7.1, "upper_mark_eV": -0.4}}, "states_at_the_fermi_level_per_eV_per_atom": 0.41, "mean_states_per_eV_per_atom_in_ranges_from_the_fermi_level": {"−1.5 to 0 eV": 0.46, "−0.3 to 0 eV": 0.47, "0 to 0.3 eV": 0.41, "0 to 1.5 eV": 0.39}, "shares_at_the_fermi_level_percent": {"In 5p": 75, "In 5s": 13, "Pd 4d": 8, "the rest": 3}, "states_at_the_fermi_level_per_eV_per_atom_of_its_element": {"Pd 4d": 0.17, "In 5s": 0.068, "In 5p": 0.39}}, "structure": {"cell": {"a": 4.497, "c": 6.115}, "sites": [["Pd", "1a", 0, 0, 0], ["In", "4i", 0, 0.5, 0.2611]], "relaxed_in": "r²SCAN", "starting_structure": "a calculated one from the Alexandria database"}, "ground_state": {"method": "r²SCAN", "program": "our DFT code", "energy_above_hull_meV_per_atom": 51, "magnetic_order": "none"}, "notes_on_the_results": {"notes": ["Within 1.5 eV of the Fermi level the density of states, per eV and atom and averaged over about 0.1 eV, is highest (0.55) at −0.40 eV. Within 1.5 eV of the Fermi level it is lowest (0.35) at +0.95 eV.", "The remaining notes are on the crystal's structure and ground state.", "The crystal's relaxation began in space group P4/nbm with 10 atoms in the primitive cell, and ended within 0.03 Å of the higher symmetry of space group P4/mmm."]}, "run_times": {"this_property": ["Our DFT code, r²SCAN single point with density of states (5 atoms, 384 k-points, 2,475-point k-mesh for the density of states): 27 s on 4 vCPUs (AMD EPYC)."]}}